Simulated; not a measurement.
{"formula": "YTiF7", "space_group": "P2_1/c", "property": "refractive index and optical absorption", "method": {"name": "r²SCAN by independent particles, moved to HSE06's gap, without excitons, local fields, phonons or spin–orbit coupling", "program": "dft", "known_error": "In our tests on 54 crystals with direct gaps over 1.2 eV, it missed the refractive index measured below the gap by 3% on average, while Abbe numbers were about a quarter too high, and absorption near the edge was often only half the measured."}, "notes": ["The onsets share the error of HSE06's gap. We have no test on such crystals, and in our tests on other compounds of early transition metals HSE06 was usually wider than the measured gap, mostly an edge of absorption, by 0.4 to 1.0 eV.", "The remaining notes are on the crystal's structure and ground state.", "The gap of a halide in r²SCAN is typically 25 to 35% too narrow, by our tests."], "structure": {"cell": {"a": 8.75, "b": 5.441, "c": 11.759, "beta": 117.89}, "sites": [["Y", "4e", 0.1874, 0.2405, 0.2648], ["Ti", "4e", 0.2744, 0.7436, 0.0437], ["F", "4e", 0.0335, 0.5961, 0.7282], ["F", "4e", 0.0346, 0.7386, 0.9486], ["F", "4e", 0.2576, 0.5466, 0.1696], ["F", "4e", 0.2702, 0.0179, 0.1374], ["F", "4e", 0.2807, 0.0441, 0.4568], ["F", "4e", 0.2902, 0.5553, 0.4218], ["F", "4e", 0.4847, 0.2291, 0.3622]], "relaxed_in": "r²SCAN", "starting_structure": "a guess, made by putting other elements into another crystal's structure, and relaxing or resizing it with learned potentials"}, "values": {"refractive_index_at_long_wavelengths": 1.55, "electronic_permittivity": 2.41, "refractive_index_at_589_nm": 1.57, "refractive_index_at_589_nm_by_polarisation": {"along b": 1.56, "at 4° from c": 1.56, "nearly perpendicular to the bc plane": 1.58}, "birefringence_at_long_wavelengths": 0.015, "birefringence_at_589_nm": 0.016, "abbe_number": 53, "onset_of_direct_absorption_at_1_per_μm_eV": 6.64, "onset_above_band_gap_eV": 0.05, "onset_of_direct_absorption_at_10_per_μm_eV": 6.74, "direct_absorption_at_589_nm_per_μm": 0, "efficiency_of_an_ideal_solar_cell_0.5_μm_thick_by_direct_absorption_percent": 0.0}, "ground_state": {"method": "r²SCAN", "program": "dft", "energy_above_hull_meV_per_atom": 0, "magnetic_order": "none"}, "notes_on_the_results": {"notes": ["Every transition is moved up by 1.65 eV, which makes the least direct gap 6.60 eV, as in HSE06. That is also its band gap.", "The transition across r²SCAN's least direct gap, at Γ, is forbidden or nearly so: its Kane energy 2|p|²/m is under 0.01 eV. The first transition at that point whose mean Kane energy is 1 eV or more lies 0.81 eV higher.", "The polarisations' onsets lie close together: their spread, from where one reaches 1 per μm to where all do, is 0.06 eV.", "Up to 14 eV, the mean ε₂, smoothed by 0.1 eV, has 6 peaks, of which the lowest in energy and the most prominent are 0.84 at 6.8 eV, 3.8 at 7.7 eV, 1.9 at 10.2 eV and 4.5 at 11.4 eV."]}, "run_times": {"this_property": ["HSE06 single point with band energies (36 atoms, 12 k-points, bands at 6 k-points): 28 s on 16 vCPUs (AMD EPYC).", "r²SCAN single point with independent-particle optics (36 atoms, 36 k-points, 18-point k-mesh for the optics, 291 bands, k·p interpolation between the k-points): 50 s on 16 vCPUs (AMD EPYC).", "r²SCAN single point with independent-particle optics (36 atoms, 36 k-points, 1 k-point for the optics, 107 empty bands): 16 s on 16 vCPUs (AMD EPYC).", "Together these used 25 vCPU-minutes."]}}